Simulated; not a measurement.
{"formula": "Hg2(HF2)F4", "space_group": "C2/m", "property": "relaxed structure and formation energy", "method": {"name": "r²SCAN", "program": "dft", "known_error": "On layered and molecular crystals in our tests, it missed measured formation enthalpies by 0.09 eV per atom on average, and without dispersion forces made volumes 4% too large. Its competing phases and elements may have used any of our builds. Put on one zero, their energies agreed within 0.13 meV per atom in nine of ten, but about one magnetic run in fifty ended in another state."}, "notes": ["A learned potential took the relaxation's first steps, and DFT finished it. No distortion of lower symmetry was looked for, except any that an order of spins or orbitals brings, so the crystal may be unstable against one.", "The values with spin–orbit coupling rest on a further run, with no atom moved. All the others leave it out.", "The hull is built from a list of measured and predicted phases of these elements, in the same method. Most of those were relaxed by a learned potential and then loosely by DFT, which in a few left the potential's cell as it was.", "The states at the Fermi level are averaged over about 0.1 eV.", "A label such as F1 counts that element's sites, in the structure's order.", "The formation energy is relative to solid Hg, H₂ molecules and F₂ molecules.", "Our list of phases has no other structure of this formula, so none was compared."], "caution": "Some of these results are doubtful; see the notes after them.", "structure": {"cell": {"a": 8.526, "b": 7.259, "c": 5.261, "beta": 115.32}, "sites": [["Hg", "4e", 0.25, 0.25, 0], ["H", "2c", 0, 0, 0.5], ["F", "4g", 0, 0.2421, 0], ["F", "4i", 0.143, 0, 0.6516], ["F", "4i", 0.3217, 0, 0.2342]], "relaxed_in": "r²SCAN", "before_relaxation": {"source": "a calculated one from the Alexandria database", "space_group": "C2/m", "cell": {"a": 8.678, "b": 7.36, "c": 5.35, "beta": 115.43}, "sites": [["Hg", "4e", 0.25, 0.25, 0], ["H", "2c", 0, 0, 0.5], ["F", "4g", 0, 0.2486, 0], ["F", "4i", 0.142, 0, 0.6528], ["F", "4i", 0.3187, 0, 0.2393]]}}, "values": {"formation_energy_eV_per_atom": -1.409, "energy_above_hull_meV_per_atom": 61, "cohesive_energy_eV_per_atom": 2.36, "band_gap_eV": 0.0, "states_at_fermi_level_per_eV_per_atom": 0.26, "unenhanced_sommerfeld_coefficient_mJ_per_K2_per_mol_of_atoms": 0.62, "density_g_per_cm3": 5.82, "volume_Å3_per_atom": 16.35, "magnetic_order": "none", "formation_energy_with_spin_orbit_eV_per_atom": -1.41, "band_gap_with_spin_orbit_eV": 0.0, "states_at_fermi_level_with_spin_orbit_per_eV_per_atom": 0.28, "dimensions_of_bonding": 2, "is_polar": false, "nearest_neighbours_Å": {"H–F": 1.14, "Hg–F": 2.13}, "neighbours": {"Hg": "6 F (4 at 2.13 and 2 at 2.46 Å)", "H": "2 F at 1.14 Å (180° apart)", "F1": "2 Hg at 2.13 Å (177° apart)", "F2": "1 H at 1.14 Å and 2 Hg at 2.46 Å (Hg–F–Hg 95°)", "F3": "2 Hg at 2.13 Å (117° apart)"}, "shortest_distances_of_other_pairs_Å": {"Hg–Hg": 3.63}, "lowest_mixture_of_other_formulas": [{"formula": "Hg(HF2)2", "space_group": "Fddd", "share_of_atoms": 0.389, "formation_energy_eV_per_atom": -1.634, "structure_is_by_analogy": true}, {"formula": "HgF2", "space_group": "Fm-3m", "share_of_atoms": 0.333, "formation_energy_eV_per_atom": -1.614, "structure_is_from": "the Materials Project"}, {"formula": "HgF4", "space_group": "P2_1/c", "share_of_atoms": 0.278, "formation_energy_eV_per_atom": -1.067, "structure_is_from": "our own calculations"}], "energy_above_that_mixture_meV_per_atom": 61}, "notes_on_the_results": {"notes": ["Through its 6 F, Hg shares edges with 2 Hg, and corners with 2 Hg (Hg–F–Hg 177°).", "The strongest bonds, judged by their lengths, form layers and separate HF₂ groups, and the shortest contact between those is Hg–F at 2.46 Å.", "The relaxed crystal is itself among the listed phases, one from Alexandria.", "No lower state came from starting with parallel or opposed spins.", "By the formula's charges, there are holes on its Hg or its anions, which r²SCAN may spread too far. So the real crystal may have moments or a gap, as most other salts with such holes do in our calculations."]}, "run_times": {"relaxation_and_ground_state": ["The learned potential PET-MAD, first guess at the structure, which DFT may not use (9 atoms): 14 s on 4 vCPUs (Intel Xeon).", "r²SCAN single point, 4 runs (9 atoms): from 10 s (60 k-points, spin-polarised) to 12 s (256 k-points, light settings) on 4 vCPUs (Intel Xeon), summing to 45 s.", "r²SCAN single point, 8 runs (spin-polarised, light settings): from 5 s (9 atoms, 224 k-points) to 23 s (18 atoms, 120 k-points) on 16 vCPUs, summing to 90 s.", "r²SCAN relaxation, 3 runs (9 atoms): from 15 s (600 k-points, 2 steps) to 21 s (245 k-points, 10 steps) on 16 vCPUs (Intel Xeon), summing to 52 s.", "r²SCAN single point with band energies (9 atoms, 288 k-points, bands at 411 k-points): 20 s on 16 vCPUs (Intel Xeon).", "r²SCAN single point with density of states (9 atoms, 147 k-points, 1,176-point k-mesh for the density of states): 10 s on 16 vCPUs (Intel Xeon).", "r²SCAN+SOC single point with density of states (9 atoms, 147 k-points, 1,176-point k-mesh for the density of states): 22 s on 16 vCPUs (Intel Xeon).", "Together these used 56 vCPU-minutes."]}}